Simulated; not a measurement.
{"material": "Cd(0001) on B-ended ScB₂(11−21) (aluminium diboride structure)", "family": "metal films on borides", "design": {"metal": "Cd(0001)", "substrate": "ScB2(11-21):B"}, "interface": "Cd(0001) on B-ended ScB₂(11−21) (aluminium diboride structure)", "metal_structure": "hcp", "model": "A clean film on a clean face, at 0 K. It is strained to a common cell with at least six of its atoms to a layer, and never to a smaller one or a multiple of that, even where the two lattices match, so it usually meets the face at many different sites. The work of adhesion is the work to part them, or twice the metal's surface energy if that is less. The contact angle follows from it by the Young–Dupré equation.", "method": "r²SCAN+rVV10 with PAW at 450 eV, in the DFT code. The learned potential PET-MAD searched for the face's reconstruction and the film's placing, and DFT relaxed the lowest that it found, with the ceramic's lower half held and the film's outer layers rigid. There is no dipole correction. Each material's crystal and surface energy, and an insulator's band edges, were calculated once beforehand, and aren't among this design's timed runs.", "check_against_measurements": {"summary": "The work of adhesion was compared with published wetting, mostly read at second hand (Samsonov 1973, Passerone 2006 and 2007, and others). Nearly all is of liquid drops, whose works were divided by 0.78, the median ratio of the liquids' measured tensions to the calculated surface energies. On 18 pairs, changes were 1.21 J/m² off, against 1.36 for predicting none. All 18 were calculated to wet fully, though 13 were measured at over 90°, perhaps on oxidised faces. Each value is then twice the metal's surface energy, whatever the substrate. With one disputed pair, Cu on TiB₂, the method is no better than predicting no change. The height is unchecked. Those pairs are all on TiB₂, ZrB₂ and HfB₂, so the other borides are unchecked, as are films of Sb, Bi and compounds.", "properties": {"work of adhesion": {"bar": "missed, with an error in a change of 1.21 J/m² where at most 0.45 was allowed, and 55% of signs right where 80% were needed", "least_change_taken_as_resolved": "1.3 J/m²"}}}, "warnings": ["This face's ending names its highest atoms, or an ionic crystal's highest cation, which needn't make up its whole outer plane."], "caution": "Some of these results are doubtful; see the notes after them.", "work_of_adhesion_J_per_m2": 0.92, "work_to_part_J_per_m2": 1.77, "work_to_part_before_sides_relax_J_per_m2": 2.83, "work_to_part_by_PET_MAD_J_per_m2": 1.66, "given_back_as_sides_relax_J_per_m2": {"film": 0.71, "ceramic": 0.36}, "contact_angle_degrees": 0, "metal_surface_energy_J_per_m2": 0.46, "ceramic_surface_energy_mean_of_both_faces_J_per_m2": 3.21, "first_layer_above_highest_ceramic_atom_angstrom": 1.77, "first_layer_to_nearest_ceramic_atom": {"Cd–B": {"least_angstrom": 2.4, "mean_angstrom": 2.55, "film_atoms": 11, "film_atoms_near_the_least": 10, "near_means_within_angstrom": 0.35}, "Cd–Sc": {"least_angstrom": 3.0, "mean_angstrom": 3.2, "film_atoms": 11, "film_atoms_near_the_least": 8, "near_means_within_angstrom": 0.35}}, "in_the_top_angstrom_of_a_cell_of_the_bare_face": "2 B and 1 Sc", "area_angstrom2": 83.8, "film_principal_strains": [0.031, -0.0321], "angle_as_laid_between_film_shortest_in_plane_bond_and_face_shortest_repeat_degrees": 8.0, "k_mesh": [3, 3, 1], "crystals": ["ScB₂ is indexed in P6/mmm, with a = 3.139 Å, c = 3.518 Å, as DFT relaxed it. It started from the Crystallography Open Database's entry 1510831, which PET-MAD relaxed first."], "structure_relaxed_by_PET_MAD": {"cell_angstrom": [[-6.294, 4.443, 0.0], [-6.271, -8.885, 0.0], [0.0, 0.0, 29.254]], "elements": ["B", "B", "B", "B", "B", "B", "B", "B", "Sc", "Sc", "Sc", "Sc", "B", "B", "B", "B", "B", "B", "B", "B", "Sc", "Sc", "Sc", "Sc", "B", "B", "B", "B", "B", "B", "B", "B", "Sc", "Sc", "Sc", "Sc", "B", "B", "B", "B", "B", "B", "B", "B", "Sc", "Sc", "Sc", "Sc", "B", "B", "B", "B", "B", "B", "B", "B", "Sc", "Sc", "Sc", "Sc", "B", "B", "B", "B", "B", "B", "B", "B", "Sc", "Sc", "Sc", "Sc", "Cd", "Cd", "Cd", "Cd", "Cd", "Cd", "Cd", "Cd", "Cd", "Cd", "Cd", "Cd", "Cd", "Cd", "Cd", "Cd", "Cd", "Cd", "Cd", "Cd", "Cd", "Cd", "Cd", "Cd", "Cd", "Cd", "Cd", "Cd", "Cd", "Cd", "Cd", "Cd", "Cd", "Cd", "Cd", "Cd", "Cd", "Cd", "Cd", "Cd", "Cd", "Cd", "Cd", "Cd"], "positions_angstrom": [[-4.308, -4.615, 13.198], [-5.906, -0.188, 13.253], [-1.172, -0.192, 13.266], [-9.057, -4.622, 13.218], [-6.492, -7.698, 13.27], [-8.082, -3.27, 13.226], [-3.366, -3.25, 13.206], [-4.96, 1.182, 13.228], [-6.744, -5.208, 12.73], [-8.332, -0.771, 12.725], [-3.592, -0.755, 12.742], [-5.197, 3.666, 12.708], [-5.508, -7.213, 11.912], [-7.077, -2.776, 11.915], [-2.355, -2.758, 11.902], [-3.953, 1.664, 11.904], [-4.454, -5.732, 11.9], [-6.032, -1.294, 11.915], [-1.31, -1.27, 11.902], [-9.174, -5.73, 11.893], [-9.438, -3.32, 11.195], [-4.721, -3.319, 11.188], [-6.304, 1.12, 11.201], [-1.585, 1.122, 11.2], [-9.682, -0.923, 10.501], [-4.967, -0.923, 10.513], [-6.546, 3.522, 10.504], [-8.101, -5.367, 10.507], [-11.78, -3.897, 10.508], [-7.065, -3.896, 10.504], [-8.64, 0.546, 10.504], [-3.929, 0.541, 10.507], [-5.756, -5.921, 9.774], [-7.334, -1.478, 9.777], [-2.619, -1.475, 9.774], [-4.201, 2.964, 9.772], [-10.742, -3.511, 9.064], [-6.027, -3.511, 9.064], [-7.607, 0.932, 9.064], [-2.892, 0.932, 9.064], [-9.697, -2.03, 9.064], [-4.982, -2.03, 9.064], [-6.562, 2.413, 9.064], [-8.118, -6.473, 9.064], [-8.367, -4.078, 8.363], [-3.652, -4.078, 8.363], [-5.231, 0.364, 8.363], [-6.787, -8.521, 8.363], [-7.066, -6.103, 7.606], [-8.645, -1.66, 7.606], [-3.93, -1.66, 7.606], [-5.509, 2.782, 7.606], [-6.024, -4.626, 7.607], [-7.603, -0.183, 7.607], [-2.888, -0.183, 7.607], [-10.738, -4.625, 7.607], [-4.708, -6.66, 6.86], [-6.288, -2.218, 6.86], [-1.573, -2.218, 6.86], [-3.152, 2.225, 6.86], [-9.619, -4.232, 6.289], [-4.904, -4.232, 6.289], [-6.483, 0.211, 6.289], [-1.768, 0.211, 6.289], [-8.641, -2.847, 6.289], [-3.926, -2.847, 6.289], [-5.505, 1.596, 6.289], [-7.061, -7.289, 6.289], [-7.28, -4.845, 5.5], [-8.86, -0.402, 5.5], [-4.145, -0.402, 5.5], [-5.724, 4.04, 5.5], [-12.693, -2.045, 15.69], [-10.386, -2.65, 14.098], [-14.056, 0.744, 15.598], [-14.643, -4.96, 15.63], [-10.413, -5.104, 15.696], [-15.112, -2.549, 14.066], [-18.115, -7.039, 14.107], [-13.559, -7.081, 14.123], [-17.257, -3.597, 15.717], [-16.296, -9.02, 15.58], [-13.439, -9.607, 15.667], [-13.476, -3.235, 18.219], [-10.611, -3.814, 18.282], [-14.008, -0.358, 18.209], [-15.714, -5.188, 18.33], [-12.764, -6.037, 17.518], [-9.992, -6.718, 18.322], [-17.851, -7.035, 17.245], [-15.084, -7.952, 18.073], [-12.266, -8.808, 18.351], [-11.163, -0.965, 18.256], [-14.534, -10.845, 18.224], [-11.706, -2.711, 20.969], [-8.847, -3.519, 20.969], [-12.282, 0.116, 20.969], [-13.988, -4.73, 20.969], [-11.13, -5.538, 20.969], [-14.565, -1.904, 20.969], [-16.271, -6.75, 20.969], [-13.412, -7.558, 20.969], [-16.847, -3.923, 20.969], [-15.694, -9.577, 20.969], [-12.836, -10.385, 20.969], [-13.42, -3.115, 23.754], [-10.561, -3.923, 23.754], [-13.996, -0.288, 23.754], [-15.702, -5.134, 23.754], [-12.843, -5.942, 23.754], [-9.984, -6.75, 23.754], [-17.985, -7.154, 23.754], [-15.126, -7.962, 23.754], [-12.267, -8.769, 23.754], [-11.137, -1.096, 23.754], [-14.549, -10.789, 23.754]]}, "structure_relaxed_by_DFT": {"cell_angstrom": [[-6.294, 4.443, 0.0], [-6.271, -8.885, 0.0], [0.0, 0.0, 29.254]], "elements": ["B", "B", "B", "B", "B", "B", "B", "B", "Sc", "Sc", "Sc", "Sc", "B", "B", "B", "B", "B", "B", "B", "B", "Sc", "Sc", "Sc", "Sc", "B", "B", "B", "B", "B", "B", "B", "B", "Sc", "Sc", "Sc", "Sc", "B", "B", "B", "B", "B", "B", "B", "B", "Sc", "Sc", "Sc", "Sc", "B", "B", "B", "B", "B", "B", "B", "B", "Sc", "Sc", "Sc", "Sc", "B", "B", "B", "B", "B", "B", "B", "B", "Sc", "Sc", "Sc", "Sc", "Cd", "Cd", "Cd", "Cd", "Cd", "Cd", "Cd", "Cd", "Cd", "Cd", "Cd", "Cd", "Cd", "Cd", "Cd", "Cd", "Cd", "Cd", "Cd", "Cd", "Cd", "Cd", "Cd", "Cd", "Cd", "Cd", "Cd", "Cd", "Cd", "Cd", "Cd", "Cd", "Cd", "Cd", "Cd", "Cd", "Cd", "Cd", "Cd", "Cd", "Cd", "Cd", "Cd", "Cd"], "positions_angstrom": [[-4.322, -4.619, 13.165], [-5.931, -0.174, 13.283], [-1.199, -0.184, 13.243], [-9.099, -4.608, 13.226], [-6.51, -7.672, 13.261], [-8.103, -3.252, 13.202], [-3.391, -3.233, 13.208], [-4.967, 1.199, 13.213], [-6.774, -5.184, 12.71], [-8.357, -0.763, 12.732], [-3.612, -0.746, 12.722], [-5.233, 3.684, 12.689], [-5.531, -7.196, 11.886], [-7.096, -2.759, 11.895], [-2.373, -2.752, 11.883], [-3.966, 1.676, 11.889], [-4.471, -5.729, 11.871], [-6.058, -1.278, 11.905], [-1.326, -1.262, 11.881], [-9.2, -5.717, 11.872], [-9.435, -3.328, 11.186], [-4.724, -3.321, 11.188], [-6.304, 1.11, 11.201], [-1.582, 1.118, 11.183], [-9.689, -0.921, 10.484], [-4.974, -0.92, 10.505], [-6.554, 3.522, 10.485], [-8.107, -5.363, 10.497], [-11.788, -3.892, 10.489], [-7.07, -3.89, 10.488], [-8.647, 0.549, 10.492], [-3.933, 0.544, 10.491], [-5.763, -5.918, 9.775], [-7.341, -1.476, 9.78], [-2.626, -1.476, 9.777], [-4.208, 2.964, 9.773], [-10.742, -3.511, 9.064], [-6.027, -3.511, 9.064], [-7.607, 0.932, 9.064], [-2.892, 0.932, 9.064], [-9.697, -2.03, 9.064], [-4.982, -2.03, 9.064], [-6.562, 2.413, 9.064], [-8.118, -6.473, 9.064], [-8.367, -4.078, 8.363], [-3.652, -4.078, 8.363], [-5.231, 0.364, 8.363], [-6.787, -8.521, 8.363], [-7.066, -6.103, 7.606], [-8.645, -1.66, 7.606], [-3.93, -1.66, 7.606], [-5.509, 2.782, 7.606], [-6.024, -4.626, 7.607], [-7.603, -0.183, 7.607], [-2.888, -0.183, 7.607], [-10.738, -4.625, 7.607], [-4.708, -6.66, 6.86], [-6.288, -2.218, 6.86], [-1.573, -2.218, 6.86], [-3.152, 2.225, 6.86], [-9.619, -4.232, 6.289], [-4.904, -4.232, 6.289], [-6.483, 0.211, 6.289], [-1.768, 0.211, 6.289], [-8.641, -2.847, 6.289], [-3.926, -2.847, 6.289], [-5.505, 1.596, 6.289], [-7.061, -7.289, 6.289], [-7.28, -4.845, 5.5], [-8.86, -0.402, 5.5], [-4.145, -0.402, 5.5], [-5.724, 4.04, 5.5], [-12.699, -1.949, 15.686], [-10.436, -2.658, 14.073], [-14.071, 0.826, 15.557], [-14.462, -4.861, 15.588], [-10.421, -5.157, 15.614], [-15.092, -2.545, 14.008], [-18.092, -7.026, 14.116], [-13.578, -7.074, 14.104], [-17.162, -3.665, 15.678], [-16.274, -9.067, 15.552], [-13.416, -9.565, 15.65], [-13.432, -3.292, 18.147], [-10.556, -3.856, 18.169], [-13.965, -0.394, 18.116], [-15.73, -5.219, 18.181], [-12.756, -6.094, 17.52], [-9.949, -6.747, 18.252], [-17.867, -7.098, 17.161], [-15.099, -7.97, 18.067], [-12.243, -8.834, 18.255], [-11.13, -1.011, 18.223], [-14.5, -10.856, 18.17], [-11.691, -2.728, 20.785], [-8.832, -3.536, 20.785], [-12.267, 0.099, 20.785], [-13.973, -4.748, 20.785], [-11.114, -5.555, 20.785], [-14.55, -1.92, 20.785], [-16.256, -6.767, 20.785], [-13.397, -7.575, 20.785], [-16.832, -3.94, 20.785], [-15.679, -9.594, 20.785], [-12.82, -10.402, 20.785], [-13.404, -3.132, 23.571], [-10.546, -3.94, 23.571], [-13.981, -0.305, 23.571], [-15.687, -5.151, 23.571], [-12.828, -5.959, 23.571], [-9.969, -6.767, 23.571], [-17.969, -7.171, 23.571], [-15.11, -7.978, 23.571], [-12.252, -8.786, 23.571], [-11.122, -1.113, 23.571], [-14.534, -10.806, 23.571]]}, "work_of_adhesion_is_capped": "The calculated work to part is larger than the metal's own work of cohesion, so the work of adhesion is the latter. The work to part is the interface's, and a margin of under about 0.1 J/m² doesn't settle which would break first.", "notes_on_the_results": {"warnings": ["The first layer's atoms have moved sideways against one another by 0.9 Å in rms, so that layer has turned or rearranged under the rest of the film, and the results are for that structure. In PET-MAD this placing takes 1.66 J/m² to part, against a median of 1.55 for all 16.", "The first layer has been pulled out of shape. For 2 of its 11 Cd, the nearest atom of the film's other layers is 4.27 to 4.40 Å away, against 3.25 Å as it was laid. Parting the film just behind that layer wasn't calculated.", "In every placing that PET-MAD tried, some atom left its layer, so this interface is not abrupt."]}, "run_times": ["search of a film's placings with PET-MAD (116 atoms): 118 s on 16 vCPUs (AMD EPYC).", "r²SCAN+rVV10 relaxation of a slab, 6 runs (44 to 116 atoms): 39 to 1,327 s each on 16 vCPUs (AMD EPYC, Intel Xeon)."]}